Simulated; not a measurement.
{"formula": "Sr2NiIrO6", "space_group": "P2_1/c", "property": "Mössbauer parameters", "of": {"nucleus": "193Ir"}, "method": {"name": "r²SCAN", "program": "dft", "known_error": "These runs use the DFT code's usual PAW data, as the ground state did."}, "notes": ["Those differ slightly, which adds to the error of any difference between the runs, and can by itself fail a check.", "The hyperfine field rests on the calculated magnetic order, leaves out its orbital and dipolar parts, which can be as large, and isn't given as a value. It has hardly been tested at this nucleus, and may be several times off.", "Spin–orbit coupling is left out, which can move the gradients at and beside Ir. In our tests it moved some heavy elements' by next to nothing, and Bi's in Bi₂Se₃ by over half.", "The gradients are those of the magnetic state, whose order, uneven filling of the orbitals or slight distortion can give a site a gradient or an asymmetry that the structure's symmetry forbids.", "The gradient at Ir depends on how its open d shell is filled, which spin–orbit coupling, left out here, can change. In our tests on four salts of Fe with nearly degenerate d orbitals, the splittings were mostly 1.6 to 3 times too large.", "The remaining notes are on the crystal's structure and ground state.", "With spin–orbit coupling a gap in r²SCAN+U is usually too narrow, so it needn't be nearer the real one than the gap without.", "The magnetic orders were compared without spin–orbit coupling, which is strong on Ir, and can change which is lowest.", "r²SCAN+U can choose the wrong magnetic order, or give one to a crystal that really has none."], "caution": "The crystal's structure or ground state is in some doubt; see the notes after the results.", "structure": {"cell": {"a": 5.58, "b": 5.548, "c": 9.641, "beta": 125.27}, "sites": [["Sr", "4e", 0.2525, 0.019, 0.7497], ["Ni", "2a", 0, 0, 0], ["Ir", "2d", 0.5, 0, 0.5], ["O", "4e", 0.2084, 0.0036, 0.2575], ["O", "4e", 0.2591, 0.7177, 0.0263], ["O", "4e", 0.3098, 0.2307, 0.0257]], "relaxed_in": "r²SCAN+U (U = 2.4 eV on Ni)", "starting_structure": "a calculated one from the Alexandria database"}, "values": {"sites": {"Ir": {"isomer_shift_mm_per_s": 0.71, "quadrupole_splitting_mm_per_s": -0.22, "Vzz_1e21_V_per_m2": -1.4, "asymmetry": 0.45, "Vzz_axis": "along c", "contact_hyperfine_field_T": null}}}, "ground_state": {"method": "r²SCAN+U", "program": "dft", "energy_above_hull_meV_per_atom": 0, "magnetic_order": "antiferromagnetic"}, "notes_on_the_results": {"notes": ["The parameters are for atoms at rest. Velocities are for the γ ray of 73 keV. They are calculated without the U, on the structure and in the magnetic order that r²SCAN+U gave. The splitting has the sign of eQVzz, for the ground level's tabulated quadrupole moment Q of +751 mb (Stone, IAEA, INDC(NDS)-0833, 2021).", "At Ir the calculation gives a contact hyperfine field of size 74.4 T.", "By Löwdin's projections in the DFT code, Ir's d orbitals hold 6.58 electrons, and dxy + dx²−y² − (dxz + dyz)/2 − dz² is 0.00, with z along the axis of Vzz. These counts move charge from anions to cations, so they compare only between sites with like neighbours, and to about 0.03 electron. A positive imbalance makes Vzz more positive, but uneven p orbitals, which aren't counted, often outweigh it.", "The isomer shift is against Ir metal, from the density at the nucleus by a straight line that is fitted to the measured shifts of 7 sites. So few sites make the known error itself unsure, and five of them are complex ions, which we calculated in salts of our own choice.", "The remaining notes are on the crystal's structure and ground state.", "In its magnetic order, a distortion shifts atoms by up to 0.02 Å, which is averaged out in the structure that is given.", "The ground state's band edges weren't searched for again with spin–orbit coupling, so its gap with that may be too wide.", "The crystal has moments on Ir, which has no U, and in our tests on such compounds the gap in r²SCAN+U was typically a third of HSE06's."]}, "run_times": {"this_property": ["r²SCAN single point with electric field gradients (40 atoms, 90 k-points, spin-polarised): 5.4 min on 16 vCPUs (Intel Xeon).", "r²SCAN single point, 2 runs (40 atoms, spin-polarised): 26 s (16 k-points) and 1.8 min (90 k-points) on 16 vCPUs (AMD EPYC).", "r²SCAN single point (40 atoms, 90 k-points, spin-polarised): 3.4 min on 16 vCPUs (AMD EPYC).", "Together these used 2.9 vCPU-hours."]}}